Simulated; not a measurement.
{"formula": "TlCdI3", "space_group": "Pnma", "property": "relaxed structure and formation energy", "method": {"name": "r²SCAN+rVV10", "program": "our DFT code"}, "notes": ["A learned potential took the relaxation's first steps, and DFT finished it. No distortion of lower symmetry was looked for, except any that an order of spins or orbitals brings, so the crystal may be unstable against one.", "The values with spin–orbit coupling rest on a further run, with no atom moved. All the others leave it out. In our tests on six compounds, our DFT code and VASP differed by 0.01 eV per atom on average in the coupling's effect on the formation energy.", "The hull is built from a list of measured and predicted phases of these elements, in the same method. Most of those were relaxed by a learned potential and then loosely by DFT, which in a few left the potential's cell as it was.", "Without spin–orbit coupling, which lowers free atoms of Tl, Pb, Bi and Po, the cohesive energy is too high.", "A label such as I1 counts that element's sites, in the structure's order.", "The formation energy is relative to hcp Tl, hcp Cd and solid I₂.", "Without spin–orbit coupling, the gap in r²SCAN+rVV10 of a halide of Tl or Pb is typically about 10% too narrow.", "With spin–orbit coupling a gap in r²SCAN+rVV10 is usually too narrow, so it needn't be nearer the real one than the gap without."], "caution": "Some of these results are doubtful; see the notes after them.", "structure": {"cell": {"a": 10.08, "b": 4.394, "c": 16.24}, "sites": [["Tl", "4c", 0.0596, 0.25, 0.176], ["Cd", "4c", 0.333, 0.25, 0.9444], ["I", "4c", 0.2087, 0.25, 0.7846], ["I", "4c", 0.3377, 0.25, 0.5106], ["I", "4c", 0.477, 0.25, 0.1078]], "relaxed_in": "r²SCAN+rVV10", "before_relaxation": {"source": "a calculated one from the Materials Project", "space_group": "Pnma", "cell": {"a": 10.396, "b": 4.497, "c": 16.638}, "sites": [["Tl", "4c", 0.0474, 0.25, 0.1753], ["Cd", "4c", 0.3322, 0.25, 0.946], ["I", "4c", 0.2102, 0.25, 0.7879], ["I", "4c", 0.3359, 0.25, 0.5103], ["I", "4c", 0.4813, 0.25, 0.1053]]}}, "values": {"formation_energy_eV_per_atom": -0.722, "energy_above_hull_meV_per_atom": 2, "cohesive_energy_eV_per_atom": 2.33, "band_gap_eV": 2.41, "gap_is_direct": false, "least_direct_gap_eV": 2.51, "density_g_per_cm3": 6.44, "volume_Å3_per_atom": 35.96, "magnetic_order": "none", "formation_energy_with_spin_orbit_eV_per_atom": -0.677, "band_gap_with_spin_orbit_eV": 2.16, "least_direct_gap_with_spin_orbit_eV": 2.29, "dimensions_of_bonding": 3, "is_polar": false, "nearest_neighbours_Å": {"Cd–I": 2.88, "Tl–I": 3.54}, "neighbours": {"Tl": "8 I at 3.54 to 3.77 Å [1 more I at 4.35 Å]", "Cd": "6 I at 2.88 to 3.04 Å [CdI₆ octahedron, angles 86 to 95°]", "I1": "1 Cd at 2.88 Å and 4 Tl (2 at 3.54 and 2 at 3.66 Å)", "I2": "2 Cd at 2.99 Å (95° apart) and 3 Tl (2 at 3.62 and 1 at 3.77 Å)", "I3": "3 Cd (1 at 3.03 and 2 at 3.04 Å) and 1 Tl at 3.61 Å"}, "lowest_mixture_of_other_formulas": [{"formula": "Tl4CdI6", "space_group": "P4/mnc", "share_of_atoms": 0.55, "formation_energy_eV_per_atom": -0.736, "structure_is_from": "the Materials Project"}, {"formula": "CdI2", "space_group": "P6_3mc", "share_of_atoms": 0.45, "formation_energy_eV_per_atom": -0.71, "structure_is_from": "the Materials Project"}], "energy_above_that_mixture_meV_per_atom": 2}, "notes_on_the_results": {"notes": ["Through its 8 I, Tl shares faces with 2 Tl, edges with 4 Tl and 5 Cd, and corners with 4 Tl and 3 Cd. Through its 6 I, Cd shares edges with 5 Tl and 4 Cd, and corners with 3 Tl.", "Learned potentials relaxed some other structures of this formula and put them higher, and DFT didn't calculate them, so one may still be lower.", "No moments survive from a start with parallel spins.", "The band gap is indirect, from a point near k = (0, 0, 0.21) to a point near k = (0, 0.44, 0.5). The least direct gap lies at a point near k = (0, 0, 0.37). Here k is in the reciprocal axes of the conventional cell.", "Its band edges weren't searched for again with spin–orbit coupling, so its gap with that may be too wide."], "on_the_method": {"known_error": "On compounds with a large volume per atom in our tests, it missed measured formation enthalpies by 0.06 eV per atom and volumes by 1.7% on average. Its competing phases and elements may have used any of our builds. Put on one zero, their energies agreed within 0.13 meV per atom in nine of ten, but about one magnetic run in fifty ended in another state."}}, "run_times": {"relaxation_and_ground_state": ["Our DFT code, r²SCAN+rVV10 single point, 2 runs (20 atoms): 14 s (8 k-points) and 45 s (16 k-points, spin-polarised) on 4 vCPUs.", "Our DFT code, r²SCAN+rVV10 relaxation, 2 runs (20 atoms): 15 s (60 k-points, 2 steps) and 24 s (16 k-points, 8 steps) on 16 vCPUs (AMD EPYC).", "Our DFT code, r²SCAN+rVV10 single point with band energies, 3 runs (20 atoms, 16 k-points): from 10 s (bands at 37 k-points) to 14 s (bands at 21 k-points) on 16 vCPUs (AMD EPYC), summing to 37 s.", "Our DFT code, r²SCAN+rVV10+SOC single point with band energies (20 atoms, 8 k-points, bands at 17 k-points): 26 s on 16 vCPUs (AMD EPYC).", "Together these used 31 vCPU-minutes."]}}